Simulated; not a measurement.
{"formula": "Ca2Pd3In5", "space_group": "Cmc2_1", "property": "electric field gradients and quadrupole couplings", "method": {"name": "r²SCAN", "program": "our DFT code", "known_error": "In our tests on 74 crystals, 83 quadrupole couplings of various elements lay typically 10% from the measured ones, and within 25% four times in five, though small ones can be far off."}, "notes": ["The gradients are for atoms at rest. Vzz is the tensor's principal value of largest size. A coupling is the size of eQVzz/h, for the isotope's tabulated quadrupole moment Q (Stone, IAEA, INDC(NDS)-0833, 2021). A site's number counts its element's sites in the structure's order.", "Spin–orbit coupling is left out, which can move the gradients at and beside In. In our tests it moved some heavy elements' by next to nothing, and Bi's in Bi₂Se₃ by over half."], "caution": "Some of these results are doubtful; see the notes after them.", "structure": {"cell": {"a": 4.522, "b": 26.462, "c": 7.363}, "sites": [["Ca", "4a", 0, 0.0235, 0], ["Ca", "4a", 0, 0.3244, 0.0829], ["Pd", "4a", 0, 0.1096, 0.7578], ["Pd", "4a", 0, 0.2714, 0.5958], ["Pd", "4a", 0, 0.4522, 0.7855], ["In", "4a", 0, 0.0986, 0.3773], ["In", "4a", 0, 0.2063, 0.8892], ["In", "4a", 0, 0.2093, 0.2939], ["In", "4a", 0, 0.3752, 0.5228], ["In", "4a", 0, 0.4481, 0.1703]], "relaxed_in": "r²SCAN", "starting_structure": "a calculated one from the Alexandria database"}, "values": {"sites": {"Ca1": {"Vzz_1e21_V_per_m2": 1.03, "asymmetry": 0.67, "isotope": "43Ca", "quadrupole_coupling_size_MHz": 1.01, "highest_NQR_line_MHz": 0.206}, "Ca2": {"Vzz_1e21_V_per_m2": 2.28, "asymmetry": 0.39, "isotope": "43Ca", "quadrupole_coupling_size_MHz": 2.25, "highest_NQR_line_MHz": 0.475}, "Pd1": {"Vzz_1e21_V_per_m2": 7.94, "asymmetry": 0.18, "isotope": "105Pd", "quadrupole_coupling_size_MHz": 127, "highest_NQR_line_MHz": 37.8}, "Pd2": {"Vzz_1e21_V_per_m2": -2.67, "asymmetry": 0.64, "isotope": "105Pd", "quadrupole_coupling_size_MHz": 42.6, "highest_NQR_line_MHz": 12.0}, "Pd3": {"Vzz_1e21_V_per_m2": -3.84, "asymmetry": 0.67, "isotope": "105Pd", "quadrupole_coupling_size_MHz": 61.2, "highest_NQR_line_MHz": 17.1}, "In1": {"Vzz_1e21_V_per_m2": 9.43, "asymmetry": 0.84, "Vzz_axis": "at 89° to its shortest bond (to Pd)", "isotope": "115In", "quadrupole_coupling_size_MHz": 176, "highest_NQR_line_MHz": 27.6}, "In2": {"Vzz_1e21_V_per_m2": -5.61, "asymmetry": 0.44, "Vzz_axis": "at 42° to its shortest bond (to Pd)", "isotope": "115In", "quadrupole_coupling_size_MHz": 105, "highest_NQR_line_MHz": 17.2}, "In3": {"Vzz_1e21_V_per_m2": 6.27, "asymmetry": 0.59, "Vzz_axis": "at 89° to its shortest bond (to Pd)", "isotope": "115In", "quadrupole_coupling_size_MHz": 117, "highest_NQR_line_MHz": 19.0}, "In4": {"Vzz_1e21_V_per_m2": -8.59, "asymmetry": 0.44, "Vzz_axis": "at 26° to its shortest bond (to Pd)", "isotope": "115In", "quadrupole_coupling_size_MHz": 160, "highest_NQR_line_MHz": 26.3}, "In5": {"Vzz_1e21_V_per_m2": 6.67, "asymmetry": 0.68, "Vzz_axis": "towards a neighbouring Pd", "isotope": "115In", "quadrupole_coupling_size_MHz": 124, "highest_NQR_line_MHz": 19.9}}}, "ground_state": {"method": "r²SCAN", "program": "our DFT code", "energy_above_hull_meV_per_atom": 37, "magnetic_order": "none"}, "notes_on_the_results": {"notes": ["By Löwdin's projections, In1's p orbital along the axis of Vzz holds 0.61 electrons, and the two across it 0.75 each on average; In4's p orbital along the axis of Vzz holds 0.73 electrons, and the two across it 0.62 each on average; In5's p orbital along the axis of Vzz holds 0.68 electrons, and the two across it 0.78 each on average. These counts move charge from anions to cations, so they compare only between sites with like neighbours, and to about 0.03 electron. In our tests an imbalance of under 0.2 electron followed the gradient poorly.", "The gradient at Pd1, Pd2 and Pd3 is what is left of large parts that cancel. In our repeats of gradients over 0.3 × 10²¹ V/m² that passed our other checks, our DFT code's and VASP's sizes differed by over a quarter at 3 of 36 sites of Pd and 12 of 55 of Pt.", "At Ca1, Ca2, Pd1, Pd2 and Pd3, a coarser mesh of k-points may change the gradient by up to a quarter, or by 0.04 × 10²¹ V/m² where it is small.", "Where the asymmetry is near 1, Vzz's sign and axis say little."]}, "run_times": {"this_property": ["Our DFT code, r²SCAN single point with electric field gradients, 2 runs (20 atoms): 29 s (288 k-points) and 42 s (450 k-points) on 16 vCPUs (AMD EPYC).", "Our DFT code, r²SCAN single point (20 atoms, 288 k-points): 49 s on 16 vCPUs (AMD EPYC).", "Together these used 32 vCPU-minutes."]}}